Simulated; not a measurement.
{"formula": "YRhBi2", "space_group": "I4/mmm", "property": "magnetic ground state among collinear orders", "method": {"name": "r²SCAN+rVV10", "program": "dft", "known_error": "On metals with no moment on V to Ni or in an f shell in our tests, it told rightly whether a magnet has a net moment or is an antiferromagnet in 4 of 7, gave moments to 7 of 18 that have no magnetic order, and made weak magnets' moments several times too large. Its competing phases and elements may have used any of our builds. Put on one zero, their energies agreed within 0.13 meV per atom in nine of ten, but about one magnetic run in fifty ended in another state."}, "notes": ["The moments are spins alone, and a site's is that within a sphere whose radius is about 0.4 of its atom's shortest bond.", "The values with spin–orbit coupling rest on a further run, with no atom moved and the spins started along c. All the others leave it out.", "The polarisation is averaged over about 0.1 eV.", "The magnetic orders were compared without spin–orbit coupling, which is strong on Rh, and can change which is lowest."], "caution": "Some of these results are doubtful; see the notes after them.", "values": {"magnetic_order": "ferromagnetic", "kind_of_order_is_decided_in_this_method": true, "net_moment_μB_per_formula_unit": 0.49, "magnetisation_T": 0.058, "site_moments_μB": {"Rh": 0.44}, "spin_polarisation_at_fermi_level_percent": 11, "with_spin_orbit": {"sizes_of_spin_moments_μB": {"Rh": 0.45}, "net_spin_moment_μB_per_formula_unit": 0.49}, "without_it_on_the_same_k_points": {"sizes_of_spin_moments_μB": {"Rh": 0.45}, "net_spin_moment_μB_per_formula_unit": 0.49}, "list_of_orders": [{"order": "parallel spins", "energy_meV_per_magnetic_atom": 0}, {"order": "spins opposed in none of the Rh–Rh pairs at 3.21 Å and all at 9.55 Å", "energy_meV_per_magnetic_atom": 3.5}, {"order": "spins opposed in half of the Rh–Rh pairs at 3.21 Å and all at 9.55 Å (0.2 μB on Rh)", "energy_meV_per_magnetic_atom": 8.4}, {"order": "spins opposed in half of the Rh–Rh pairs at 3.21 Å and half at 9.55 Å (0.2 μB on Rh)", "energy_meV_per_magnetic_atom": 8.5}]}, "structure": {"cell": {"a": 4.54, "c": 19.021}, "sites": [["Y", "4e", 0, 0, 0.1374], ["Rh", "4d", 0, 0.5, 0.25], ["Bi", "4c", 0, 0.5, 0], ["Bi", "4e", 0, 0, 0.3319]], "relaxed_in": "r²SCAN+rVV10", "starting_structure": "a calculated one from the Alexandria database"}, "ground_state": {"method": "r²SCAN+rVV10", "program": "dft", "energy_above_hull_meV_per_atom": 78}, "notes_on_the_results": {"notes": ["By their coarse meshes of k-points, the list's energies can be several meV off.", "DFT often gives a metal weak moments that the real one lacks, so this one's may not be real.", "This is the lowest state found from nine collinear starts. The list's distances and energies, per Rh, are from rougher runs with fewer k-points, on the structure relaxed from parallel spins. With the full k-points, and relaxed only where that promised a gain, the best other state lies 5.5 meV per Rh higher. The list leaves out further states, from +10.2 up."]}}